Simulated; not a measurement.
{"formula": "C15H10F3N5O2", "space_group": "P-1", "property": "relaxed structure and formation energy", "method": {"name": "r²SCAN+rVV10", "program": "dft", "known_error": "On molecular and organic crystals with hydrogen in our tests, none with a Hubbard U, it put 14 formation energies 0.1 eV per atom below their measured enthalpies, and made volumes 5% too small, on average. Its competing phases and elements may have used any of our builds. Put on one zero, their energies agreed within 0.13 meV per atom in nine of ten, but about one magnetic run in fifty ended in another state."}, "notes": ["The hull is built from a list of measured and predicted phases of these elements, in the same method. Most of those were relaxed by a learned potential and then loosely by DFT, which in a few left the potential's cell as it was.", "The formation energy leaves out zero-point energy, which matters with so much hydrogen, and in our tests those of compounds rich in N–H bonds lay 0.06 to 0.19 eV per atom below their measured enthalpies.", "The cohesive energy is relative to free atoms, and not to free molecules.", "An organic compound can lie far above the hull and still keep, since its bonds change only over high barriers.", "The groups are judged by their atoms' distances, and leave out bonds to metals.", "A label such as C1 counts that element's sites, in the structure's order.", "The formation energy is relative to graphite, H₂ molecules, O₂ molecules, N₂ molecules and F₂ molecules.", "Our list of phases has no other structure of this formula, so none was compared."], "caution": "Some of these results are doubtful; see the notes after them.", "structure": {"cell": {"a": 5.843, "b": 8.471, "c": 14.524, "alpha": 82.05, "beta": 79.39, "gamma": 83.01}, "sites": [["C", "2i", 0.0143, 0.1431, 0.155], ["C", "2i", 0.0376, 0.9768, 0.1675], ["C", "2i", 0.038, 0.7158, 0.5273], ["C", "2i", 0.0733, 0.9323, 0.6139], ["C", "2i", 0.1058, 0.0983, 0.8776], ["C", "2i", 0.1542, 0.774, 0.8941], ["C", "2i", 0.1638, 0.0677, 0.3486], ["C", "2i", 0.1971, 0.2847, 0.433], ["C", "2i", 0.1732, 0.8227, 0.5517], ["C", "2i", 0.2042, 0.8846, 0.2221], ["C", "2i", 0.2992, 0.1762, 0.3702], ["C", "2i", 0.3047, 0.8592, 0.9319], ["C", "2i", 0.3292, 0.7355, 0.2135], ["C", "2i", 0.3635, 0.4201, 0.6878], ["C", "2i", 0.4715, 0.7175, 0.2827], ["H", "2i", 0.0883, 0.2283, 0.8742], ["H", "2i", 0.1248, 0.2121, 0.1824], ["H", "2i", 0.1162, 0.6338, 0.4765], ["H", "2i", 0.1747, 0.0209, 0.63], ["H", "2i", 0.3027, 0.3676, 0.4518], ["H", "2i", 0.321, 0.6539, 0.1638], ["H", "2i", 0.3549, 0.8248, 0.5187], ["H", "2i", 0.4829, 0.1729, 0.3395], ["H", "2i", 0.4362, 0.1377, 0.9915], ["H", "2i", 0.5185, 0.6726, 0.9822], ["O", "2i", -0.0028, 0.463, 0.1083], ["O", "2i", 0.3423, 0.5269, 0.9335], ["N", "2i", 0.1659, 0.6027, 0.9072], ["N", "2i", 0.2763, 0.9431, 0.2943], ["N", "2i", 0.2663, 0.0215, 0.925], ["N", "2i", 0.4407, 0.8422, 0.3315], ["N", "2i", 0.4789, 0.7925, 0.9759], ["F", "2i", 0.1376, 0.3904, 0.7104], ["F", "2i", 0.3853, 0.5513, 0.7269], ["F", "2i", 0.4051, 0.4586, 0.5933]], "relaxed_in": "r²SCAN+rVV10", "before_relaxation": {"source": "a measured one from the Crystallography Open Database", "space_group": "P-1", "cell": {"a": 5.877, "b": 8.451, "c": 15.156, "alpha": 83.57, "beta": 82.56, "gamma": 85.02}, "sites": [["C", "2i", 0.025, 0.1512, 0.1558], ["C", "2i", 0.0416, 0.985, 0.1668], ["C", "2i", 0.0539, 0.7224, 0.5316], ["C", "2i", 0.0828, 0.9467, 0.6135], ["C", "2i", 0.1037, 0.0911, 0.8789], ["C", "2i", 0.1393, 0.7682, 0.8941], ["C", "2i", 0.1457, 0.065, 0.3509], ["C", "2i", 0.1718, 0.2899, 0.4307], ["C", "2i", 0.182, 0.8389, 0.5542], ["C", "2i", 0.2044, 0.8921, 0.2219], ["C", "2i", 0.2739, 0.1833, 0.3711], ["C", "2i", 0.2916, 0.8531, 0.9338], ["C", "2i", 0.3324, 0.7484, 0.2107], ["C", "2i", 0.3728, 0.4106, 0.6903], ["C", "2i", 0.4594, 0.7245, 0.284], ["H", "2i", 0.093, 0.2079, 0.8756], ["H", "2i", 0.12, 0.2143, 0.1811], ["H", "2i", 0.123, 0.657, 0.4884], ["H", "2i", 0.166, 0.0329, 0.6289], ["H", "2i", 0.264, 0.367, 0.447], ["H", "2i", 0.334, 0.6815, 0.1627], ["H", "2i", 0.338, 0.851, 0.5261], ["H", "2i", 0.427, 0.1873, 0.3466], ["H", "2i", 0.459, 0.151, 0.9951], ["H", "2i", 0.494, 0.685, 0.9815], ["O", "2i", 0.018, 0.4703, 0.1133], ["O", "2i", 0.3162, 0.5194, 0.9339], ["N", "2i", 0.1455, 0.595, 0.9056], ["N", "2i", 0.2603, 0.9426, 0.2984], ["N", "2i", 0.2614, 0.0158, 0.9272], ["N", "2i", 0.4179, 0.8406, 0.3374], ["N", "2i", 0.4621, 0.7874, 0.9792], ["F", "2i", 0.1534, 0.3734, 0.709], ["F", "2i", 0.3927, 0.5388, 0.7328], ["F", "2i", 0.4052, 0.4567, 0.6024]]}}, "values": {"formation_energy_eV_per_atom": -0.212, "energy_above_hull_meV_per_atom": 368, "cohesive_energy_eV_per_atom": 5.11, "band_gap_eV": 1.78, "gap_is_direct": true, "least_direct_gap_eV": 1.78, "density_g_per_cm3": 1.67, "volume_Å3_per_atom": 9.95, "magnetic_order": "none", "covalent_groups_of_non_metals_per_formula_unit": {"C15H10F3N5O2": 1}, "dimensions_of_bonding": 0, "is_polar": false, "nearest_neighbours_Å": {"H–N": 1.01, "C–H": 1.08, "O–N": 1.23, "C–N": 1.32, "C–F": 1.34, "N–N": 1.34, "C–C": 1.38}, "neighbours": {"C1, C3, C4, C8, C9, C11 and C13": "1 H at 1.08 to 1.09 Å and 2 C at 1.38 to 1.40 Å (C–C–C 104 to 120°)", "C2": "3 C (1 at 1.39, 1 at 1.41 and 1 at 1.45 Å)", "C5": "1 H at 1.09 Å, 1 N at 1.32 Å and 1 C at 1.41 Å (N–C–C 124°)", "C6, C7, C10 and C15": "2 C at 1.38 to 1.49 Å and 1 N at 1.33 to 1.43 Å", "C12": "2 N at 1.33 and 1.36 Å and 1 C at 1.43 Å", "C14": "3 F (1 at 1.34 and 2 at 1.35 Å) and 1 C at 1.49 Å", "H1, H2, H3, H4, H5, H6, H7 and H8": "1 C at 1.08 to 1.09 Å", "H9": "1 N at 1.03 Å, facing 1 N at 1.93 Å (N–H···N 176°)", "H10": "1 N at 1.01 Å, facing 1 O at 1.98 Å (N–H···O 123°)", "O1 and O2": "1 N at 1.23 to 1.24 Å", "N1": "2 O at 1.23 and 1.24 Å (123° apart) and 1 C at 1.43 Å", "N2": "1 N at 1.34 Å and 2 C at 1.37 and 1.43 Å", "N3": "2 C at 1.32 and 1.36 Å (120° apart)", "N4": "1 C at 1.33 Å and 1 N at 1.34 Å (C–N–N 105°)", "N5": "2 H at 1.01 and 1.03 Å (120° apart) and 1 C at 1.33 Å", "F1, F2 and F3": "1 C at 1.34 to 1.35 Å"}, "lowest_mixture_of_other_formulas": [{"formula": "C", "share_of_atoms": 0.371}, {"formula": "NH4HF2", "space_group": "Pmna", "share_of_atoms": 0.305, "formation_energy_eV_per_atom": -1.183, "structure_is_from": "the Materials Project"}, {"formula": "C3H3O3N3", "space_group": "C2/c", "share_of_atoms": 0.229, "formation_energy_eV_per_atom": -0.711, "structure_is_from": "the Materials Project"}, {"formula": "NH4F", "space_group": "P-43m", "share_of_atoms": 0.057, "formation_energy_eV_per_atom": -0.962, "structure_is_from": "our own calculations"}, {"formula": "N2", "space_group": "P4_2/mnm", "share_of_atoms": 0.038, "formation_energy_eV_per_atom": -0.047, "structure_is_from": "the Materials Project"}], "energy_above_that_mixture_meV_per_atom": 368}, "measured": ["Measured at 120 K: a = 5.877 Å, b = 8.451 Å, c = 15.156 Å, α = 83.57°, β = 82.56° and γ = 85.02° (Clapham et al., Organic & Biomolecular Chemistry, 2009; COD 7200928). The relaxed volume is 5.9% smaller. In the measured cell, the relaxed fractional coordinates put every atom but H within 0.18 Å of its measured place, and every H within 0.35 Å. A measured place of H is often rough, above all where it was found with X-rays, which hardly see H and put it too near the atom that it is bonded to."], "notes_on_the_results": {"notes": ["DFT reaches this structure both by itself and after a learned potential has taken the relaxation's first steps. No distortion of lower symmetry was looked for, except any that an order of spins or orbitals brings, so the crystal may be unstable against one.", "Its volume ends 6% smaller than in the measured structure from which it began. The calculation leaves out thermal and zero-point expansion.", "The strongest bonds, judged by their lengths, form separate C₁₅H₁₀O₂N₅F₃ groups, and the shortest contact between those is H–N at 1.93 Å. Between atoms other than H it is F–F at 2.76 Å.", "The NH₄F in the mixture lies 11 meV per atom below a measured form, which is in space group P6_3mc (COD 2107259).", "No moments survive from a start with parallel spins.", "The band gap is direct, at the zone-boundary point k = (0, 0.5, 0). The conduction bands are as low at the zone-boundary point k = (0, 0.5, 0.5), to within 0.01 eV. Here k is in the reciprocal axes of the conventional cell.", "In our tests on crystals of molecules, so narrow a gap in r²SCAN+rVV10 was typically 25 to 40% narrower than HSE06's, which may itself be too narrow."]}, "run_times": {"relaxation_and_ground_state": ["The learned potential PET-MAD, first guess at the structure, which DFT may not use (70 atoms): 67 s on 4 vCPUs (AMD EPYC).", "r²SCAN+rVV10 single point, 2 runs (70 atoms, spin-polarised): 13 s (16 k-points) and 14 s (18 k-points) on 16 vCPUs (AMD EPYC).", "r²SCAN+rVV10 relaxation, 5 runs (70 atoms): from 8 s (12 k-points, 2 steps) to 39 s (18 k-points, 17 steps) on 16 vCPUs (AMD EPYC), summing to 1.8 min.", "r²SCAN+rVV10 single point with band energies, 2 runs (70 atoms, 18 k-points): 21 s (bands at 45 k-points) and 29 s (bands at 75 k-points) on 16 vCPUs (AMD EPYC).", "Together these used 53 vCPU-minutes."]}}